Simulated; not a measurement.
{"formula": "CdGeAs2", "space_group": "I-42d", "property": "relaxed structure and ground state", "method": {"name": "revPBE+D3", "program": "dft", "in_general": "The crystal is relaxed with density functional theory in a plane-wave PAW code, using revPBE+D3, with spin. That is revPBE, a GGA functional, with the D3(BJ) correction for dispersion forces. DFT starts from a learned potential's guess (PET-MAD or PET-OMat) where that lies near the starting structure, and from the starting structure too where the guess goes far. A few collinear magnetic orders are tried wherever a moment survives, and the relaxation keeps the starting symmetry unless such an order lowers it. All this is at 0 K, for perfectly ordered crystals, without zero-point energy, spin–orbit coupling or a Hubbard U."}, "structure": {"cell": {"a": 5.952, "c": 11.2}, "sites": [["Cd", "4a", 0, 0, 0], ["Ge", "4b", 0, 0, 0.5], ["As", "8d", 0.2768, 0.25, 0.125]], "relaxed_in": "revPBE+D3", "starting_structure": "a calculated one from the Materials Project", "before_relaxation": {"space_group": "I-42d", "cell": {"a": 5.978, "c": 11.329}, "sites": [["Cd", "4a", 0, 0, 0], ["Ge", "4b", 0, 0, 0.5], ["As", "8d", 0.2788, 0.25, 0.125]]}}, "values": {"volume_Å3_per_atom": 24.8, "density_g_per_cm3": 5.61, "formation_energy_eV_per_atom": 0.005, "band_gap_eV": 0.0, "magnetic_order": "none"}, "notes_on_the_results": {"notes": ["Relaxed CdGeAs₂: space group I-42d, 8 atoms in the primitive cell, 24.80 Å³ per atom, 5.61 g/cm³", "Neighbours: Cd has 4 As at 2.62 Å [CdAs₄ tetrahedron, angles 107 to 116°]. Ge has 4 As at 2.44 Å [GeAs₄ tetrahedron]. As has 2 Ge at 2.44 Å and 2 Cd at 2.62 Å.", "Formation energy: 0.005 eV per atom, from hcp Cd (space group P6_3/mmc), Ge (space group Fd-3m) and grey As (space group R-3m).", "Magnetism: no moments survive from a start with parallel spins.", "Band gap (revPBE+D3): none, or under 0.05 eV, as the valence and conduction bands touch or nearly do. They are at most 0.01 eV apart, and the search goes no further. The density of states at the Fermi level, averaged over about 0.1 eV, is under 0.02 per eV per atom."]}, "run_times": {"this_calculation": ["revPBE+D3 single point, 5 runs (8 atoms): from 5 s (75 k-points, light settings) to 16 s (75 k-points, spin-polarised) on 4 vCPUs, summing to 48 s.", "revPBE+D3 relaxation (8 atoms, 5×5×5 k-mesh, 4 steps): 25 s on 4 vCPUs (AMD EPYC).", "revPBE+D3 single point with band energies, 4 runs (8 atoms, 147 k-points): from 8 s (bands at 12 k-points) to 17 s (bands at 70 k-points) on 4 vCPUs, summing to 51 s.", "revPBE+D3 single point with band energies (8 atoms, 147 k-points, bands at 337 k-points): 13 s on 16 vCPUs (AMD EPYC).", "s-dftd3, D3 dispersion energies at several volumes (8 atoms): 1 s on 4 vCPUs (AMD EPYC).", "Together these used 12 vCPU-minutes."]}}